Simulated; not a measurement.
{"formula": "Mg2Sn2As3P", "space_group": "C2", "property": "point defect", "of": {"defect": "As on P's site"}, "method": {"name": "HSE06 supercell at one k-point, with the atoms held where r²SCAN+rVV10 left them after a search in PBEsol, and corrected for its size", "program": "VASP 6.6.1, with our DFT code for the band gap and the permittivities, and pydefect 0.10.1 for the correction", "known_error": "This sort of defect wasn't checked systematically, but donors' levels deeper than 0.1 eV were 0.3 eV from measured ones on average, and anion vacancies' 0.5 eV."}, "notes": ["Charges from +2 to −2 were calculated, in a supercell of 48 atoms whose images lie 11.2 Å apart. There, at one mean-value k-point, away from Γ, VASP relaxed 15 defect structures with PBEsol, and then, with r²SCAN+rVV10, the best at each charge that the defect held. A relaxation stops, often at its first step in the second functional, once it is predicted to gain under 4 meV more in the first or 8 meV in the second, and that gain is counted. One that runs out of steps may have up to 50 meV left. The size correction (after Kumagai and Oba) uses a static permittivity of 11.3 to 12.2 by axis.", "An electron that might trap itself beside it wasn't sought. Only the nearest neighbours are listed, so longer bonds may be left out.", "The remaining notes are on the crystal's structure and ground state.", "The gap in r²SCAN+rVV10 is typically 20 to 30% too narrow, by our tests."], "values": {"host_band_gap_eV": 1.49, "stable_charges": [0], "transition_levels": []}, "structure": {"cell": {"a": 13.186, "b": 6.044, "c": 6.004, "beta": 116.86}, "sites": [["Mg", "4c", 0.121, 0, 0.8629], ["Sn", "4c", 0.1242, 0.5105, 0.3777], ["As", "2a", 0, 0.2578, 0], ["As", "4c", 0.2502, 0.2579, 0.7533], ["P", "2b", 0, 0.7493, 0.5]], "relaxed_in": "r²SCAN+rVV10", "starting_structure": "a calculated one from the Open Quantum Materials Database"}, "ground_state": {"method": "r²SCAN+rVV10", "program": "our DFT code", "energy_above_hull_meV_per_atom": 2, "magnetic_order": "none"}, "notes_on_the_results": {"notes": ["VASP then ran HSE06 on one of the defect's structures and on the perfect cell, with the atoms held. Those are the states that were stable in r²SCAN or might become so, and the hybrid hasn't tested any other charge. The valence-band top is the perfect cell's highest level, moved by r²SCAN's step from its k-point to the true top, and the gap of 1.5 eV is HSE06's by our DFT code. These values leave out spin–orbit coupling, which narrows the ground state's gap by 0.05 eV.", "The defect is neutral at every Fermi level, with no level found in the gap. No positive state was found to be stable in the gap. No negative state was found to be stable in the gap.", "Counting from the valence-band top, the study from r²SCAN+rVV10's energies, in the same gap, has no level in the gap.", "At a charge of 0, it has 2 Mg at 2.60 Å and 2 Sn at 2.60 Å, where P had 2 Sn at 2.53 Å and 2 Mg at 2.54 Å."]}, "run_times": {"this_property": ["Our DFT code, r²SCAN single point, 2 runs (8 atoms): 10 s (50 k-points) and 17 s (200 k-points) on 4 vCPUs (AMD EPYC).", "Our DFT code, r²SCAN single point with band energies, 3 runs (8 atoms): from 8 s (50 k-points, bands at 5 k-points) to 20 s (50 k-points, bands at 106 k-points) on 4 vCPUs (AMD EPYC), summing to 47 s.", "Our DFT code, HSE06 single point with band energies (8 atoms, 75 k-points, bands at 3 k-points): 2.0 min on 16 vCPUs (AMD EPYC).", "Our DFT code, r²SCAN DFPT Γ-point phonons, permittivity and Born charges with their ground state (8 atoms, 120 k-points, 8×8×8 k-mesh for the density and further k-points of its own for the field's response): 2.8 min on 16 vCPUs (AMD EPYC).", "pydefect, finite-size charge corrections, 13 runs: 2 to 3 s each on 4 vCPUs (AMD EPYC), summing to 32 s.", "Its runs, timed or not, include those on the perfect crystal, and the semilocal search for the defect's structures."]}}